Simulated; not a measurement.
{"property": "core-level binding energies and their shifts (XPS)", "surface": "bare TiN(100)", "species": "hexyne (3-hexyne), adsorbed whole. 2 of its C are each bonded to 1 Ti of the surface. Within the slab 1 Ti–N bond opened.", "structure_from": "r²SCAN+rVV10 in our DFT code relaxed it, after a search with a learned potential. It's the lowest structure found in which the adsorbate stays whole, and its reactions, which may lead lower, weren't searched for. In that functional it lies at -1.06 eV from the clean slab and the free adsorbate.", "series": ["Core levels after adsorption of hexyne on the metals, nitrides and oxides that meet in selective deposition, changing the surface"], "slab": "The slab was cut from the bulk crystal, with 4 atomic layers. The lowest 2 are held at the bulk's places. Here its cell has 52 Ti, 52 N, 6 C and 10 H in all, on 1.16 nm², which makes 0.86 of the added species per nm².", "definition": "A binding energy is the energy that takes one electron out of that atom's core shell, with the other electrons relaxed and the nuclei held, as in the main line of an X-ray photoelectron spectrum (XPS). It counts from the Fermi level. For a shift from a gas, the clean face's work function is added. A shift is this line less the other, so that a positive one is a higher binding energy. Its initial-state part is the change in the depth of the shell's Kohn–Sham level without a hole, and its final-state part is the rest, which is negative where the hole is better screened. Satellites, multiplets and vibrations are left out.", "method": "Plane-wave PAW DFT in VASP 6.6.1, in r²SCAN, RPBE and PBEsol, all on that one structure, with a cutoff of 450 eV, real-space projectors, Gaussian smearing of 0.15 eV, a Γ-centred 3×3 mesh, and the Coulomb kernel cut off across the vacuum. The PAW files are Ti_sv, N_GW, C and H. Each energy is the difference of two self-consistent total energies, with and without the hole (ΔSCF). The hole is spherical and has no spin, and the rest of the core is frozen. The runs have no spin. The electron goes to the Fermi level. Our own classical correction, for a charge and its mirror image with the calculated dipole, takes out the repulsion of the hole's periodic images. Charges are Bader's, from critic2, and count the hole's own. They're only a rough guide to a shift, since a hole makes its atom's basin swell, and the border between two atoms of one element moves easily. So a species' gain of Bader electrons overstates what the hole draws from the slab, most of all where its atom is bonded to the surface. A bond here is a distance within about 0.4 Å of the sum of two covalent radii.", "scale": "The calculation gives only differences, so each functional is made to match one measured line of each element, which no shift depends on: C 1s at 290.84 eV in CH4 gas (as given by Wang and Chong, 2025); Ti 2p3/2 at 453.8 eV from the Fermi level in titanium (as given by the X-Ray Data Booklet); N 1s at 405.52 eV in NH3 gas (as given by Jana and Herbert, 2023).", "known_errors": "Our lab check was on faces of metals, clean and with atoms or small molecules. r²SCAN missed 19 measured shifts of the substrate's own top atoms by 0.07 eV on average, or 20% of their mean size (RPBE by 0.06 eV and PBEsol by 0.06 eV), and by 0.1 at most, and had the right sign in 15 of the 15 of 0.2 eV or more. It missed 34 binding energies by 0.20 eV on average, or 0.05% (RPBE by 0.26 eV and PBEsol by 0.27 eV), and by 0.7 at most. In a change of those from one species or surface to another it missed by 0.29 eV, or 23% of the changes' mean size. That met our own marks. It had no case like this one, with such a species on this sort of substrate, so these values' errors may be larger. The scale of Ti is set in a metallic crystal, and carries over to other materials less well. On such scales r²SCAN's binding energies of gases were off from measurements by -0.1 to +0.1 eV for Sn, -1.2 to -0.3 eV for Ti, -1.1 to -0.3 eV for Cr, +0.3 to +0.4 eV for Fe and +0.2 to +0.9 eV for Co (at most 0.3%), and no other element was tested. A distance between such a line and another element's has that error too, and shifts between like compounds should be surer. On the molecules by which we chose the PAW files, r²SCAN's shifts differed on average from those of all-electron PySCF, whose whole core relaxes, by 0.05 eV for C (1%; 10 molecules; 0.03 eV in the final-state part alone), 0.09 eV for Ti (3%; 3 molecules; 0.10 eV in the final-state part alone) and 0.04 eV for N (1%; 8 molecules; 0.02 eV in the final-state part alone). In tests on Al, Cu or Ru, a line moved by 0.02 eV on average and 0.07 at most with the holes twice as far apart, at the same coverage (6 holes, in PBEsol); by 0.01 eV on average and 0.02 at most with a finer k-mesh (6 holes, in PBEsol); by 0.04 eV on average and 0.14 at most with a cutoff of 600 eV and exact projectors (6 holes, in r²SCAN). At the top of a tall species the holes' distance moved one by 0.11 eV. No thicker slab of a metal was tested. No shift of a surface species from a free molecule was checked against measurements, and such a one also has the error of the face's vacuum level. The lines are for this coverage, and include the field of the species in the other cells. In three PBEsol tests outside metals, a quarter of the coverage moved a line by 0.14 to 0.37 eV, or 14 to 27% of the species' change to the vacuum level. A line also depends on its structure: bonds 0.02 Å shorter moved one molecule's Hf 4f by 0.22 eV.", "substrate": {"about": "Its own lines are of a hole in a supercell of 128 atoms of the bulk crystal, at the slab's calculated lattice. The scales' crystals have lattices of their own, so even a pure metal's line can differ a little from the one that sets its scale.", "binding_energy_eV": {"Ti 2p3/2": {"r²SCAN": 454.73, "RPBE": 454.75, "PBEsol": 454.76}, "N 1s": {"r²SCAN": 397.22, "RPBE": 397.22, "PBEsol": 397.43}}, "clean_face's_work_function_eV": {"r²SCAN": 2.71, "RPBE": 2.63, "PBEsol": 2.91}, "work_function_with_the_species_in_r²SCAN_eV": 2.91}, "lines": [{"line": "C 1s", "atom": "C1", "which_is": "C in hexyne, bonded to 2 C, and to Ti of the surface", "atoms_like_it_with_itself": 2, "bond_lengths_ang": {"C": [1.31, 1.49], "surface Ti": [2.05]}, "height_over_the_clean_face's_outermost_heavy_atom_ang": 2.3, "binding_energy_eV": {"r²SCAN": 283.16, "RPBE": 283.14, "PBEsol": 283.3}, "shifts": [{"from": "free hexyne's C bonded to 2 C", "eV": {"r²SCAN": -3.94, "RPBE": -3.94, "PBEsol": -3.72}, "initial-state_part_in_r²SCAN_eV": -0.94, "final-state_part_in_r²SCAN_eV": -3.0}], "in_r²SCAN": {"bader_charge_without_and_with_the_hole_e": [-1.31], "species'_gain_of_bader_electrons_with_the_hole": 0.74, "correction_for_the_hole's_images_already_included_eV": -0.03}}, {"line": "C 1s", "atom": "C2", "which_is": "C in hexyne, bonded to 3 H and C", "atoms_like_it_with_itself": 2, "bond_lengths_ang": {"H": [1.09, 1.09, 1.1], "C": [1.53]}, "height_over_the_clean_face's_outermost_heavy_atom_ang": 3.4, "doubt": "With a hole in every cell the work function is under 2 eV, so the species probably draws too many electrons. In one such test, putting the holes twice as far apart cut those by 30%, and the line by 0.11 eV.", "binding_energy_eV": {"r²SCAN": 285.75, "RPBE": 285.67, "PBEsol": 285.59}, "shifts": [{"from": "free hexyne's C bonded to 3 H and C", "eV": {"r²SCAN": -2.13, "RPBE": -2.25, "PBEsol": -2.12}, "initial-state_part_in_r²SCAN_eV": -0.21, "final-state_part_in_r²SCAN_eV": -1.92}], "in_r²SCAN": {"bader_charge_without_and_with_the_hole_e": [0.1, -1.1], "species'_gain_of_bader_electrons_with_the_hole": 0.55, "range_of_the_like_atoms'_initial-state_shifts_from_this_one_eV": [0.0, 0.06], "correction_for_the_hole's_images_already_included_eV": -0.06}}, {"line": "C 1s", "atom": "C3", "which_is": "C in hexyne, bonded to 2 H and 2 C", "atoms_like_it_with_itself": 2, "bond_lengths_ang": {"H": [1.1, 1.1], "C": [1.49, 1.53]}, "height_over_the_clean_face's_outermost_heavy_atom_ang": 3.3, "doubt": "With a hole in every cell the work function is under 2 eV, so the species probably draws too many electrons. In one such test, putting the holes twice as far apart cut those by 30%, and the line by 0.11 eV.", "binding_energy_eV": {"r²SCAN": 285.68, "RPBE": 285.64, "PBEsol": 285.59}, "shifts": [{"from": "free hexyne's C bonded to 2 H and 2 C", "eV": {"r²SCAN": -2.89, "RPBE": -2.93, "PBEsol": -2.79}, "initial-state_part_in_r²SCAN_eV": -0.82, "final-state_part_in_r²SCAN_eV": -2.07}], "in_r²SCAN": {"bader_charge_without_and_with_the_hole_e": [0.01, -1.05], "species'_gain_of_bader_electrons_with_the_hole": 0.56, "correction_for_the_hole's_images_already_included_eV": -0.08}}, {"line": "Ti 2p3/2", "atom": "Ti4", "which_is": "surface Ti bonded to 5 N, and to 2 C of the species", "atoms_like_it_with_itself": 1, "bond_lengths_ang": {"N": [2.16, 2.17, 2.22, 2.23, 2.56], "species C": [2.05, 2.05]}, "height_over_the_clean_face's_outermost_heavy_atom_ang": 0.4, "binding_energy_eV": {"r²SCAN": 454.79, "RPBE": 454.76, "PBEsol": 454.71}, "shifts": [{"from": "the substrate's own line", "eV": {"r²SCAN": 0.06, "RPBE": 0.0, "PBEsol": -0.05}, "initial-state_part_in_r²SCAN_eV": -0.52}], "in_r²SCAN": {"bader_charge_without_and_with_the_hole_e": [1.82, 1.5], "correction_for_the_hole's_images_already_included_eV": 0.0}}], "agreement_of_the_functionals": {"shifts_whose_sign_they_agree_on": 3, "shifts_whose_sign_they_disagree_on": 0, "other_shifts_within_0.1_eV_of_zero_in_one_or_more": 1, "their_mean_span": "0.15 eV, or 6% of the shifts' mean size"}, "clean_face's_top_atoms'_binding_energies_in_r²SCAN_eV": ["Ti bonded to 5 N, 0.2 Å deep: 454.80", "Ti bonded to 6 N, 2.2 Å deep: 454.55"], "structure": {"about": "In Å, with z along the outward normal. The atoms with lines are numbered, and the rest of the species and the slab's nearest atoms follow.", "cell_ang": [[10.77, 0.0, 0.0], [0.0, 10.77, 0.0], [0.0, 0.0, 21.0]], "atoms": ["C1 0.00 0.00 0.00", "C2 1.06 2.00 1.01", "C3 -0.20 1.14 0.94", "Ti4 0.13 -0.66 -1.93", "C 2.38 -2.50 0.85", "C 0.88 -2.26 0.99", "C 0.40 -1.24 0.02", "H 2.61 -2.99 -0.11", "H 2.76 -3.17 1.62", "H 2.94 -1.56 0.90", "H 0.67 -1.95 2.03", "H 0.36 -3.21 0.84", "H -1.04 1.77 0.62", "H -0.44 0.78 1.95", "H 1.93 1.41 1.31", "H 0.95 2.83 1.71", "H 1.29 2.45 0.03", "N 2.19 -0.25 -2.39", "N -1.96 -1.08 -2.38", "N -0.31 1.46 -2.43", "N 0.54 -2.80 -2.42", "Ti 2.59 -2.33 -2.49", "N 0.12 -0.67 -4.49", "Ti 1.76 1.82 -2.50", "N 3.01 -4.40 -2.36", "N 1.36 -6.88 -2.36", "Ti -1.53 -3.15 -2.50", "Ti -2.36 0.99 -2.50", "N 4.67 -1.91 -2.35", "Ti 2.14 -0.26 -4.51", "Ti 0.53 -2.69 -4.51", "Ti -0.29 1.36 -4.51", "Ti -1.91 -1.07 -4.51", "Ti -0.71 3.48 -2.51", "Ti 0.94 -4.82 -2.51", "N 3.85 2.23 -2.35", "Ti 5.09 -3.98 -2.50"]}, "run_times": ["the ground state of a slab in VASP, in PBEsol and then RPBE and then r²SCAN (120 atoms): 2,877 s on 16 vCPUs (Intel Xeon).", "a core hole of a slab in VASP, in PBEsol and then RPBE and then r²SCAN, 4 runs (120 atoms): 2,291 to 2,693 s each on 16 vCPUs (AMD EPYC, Intel Xeon)."]}